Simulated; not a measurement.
{"formula": "La2ThS5", "space_group": "Pnma", "property": "phonon spectrum", "method": {"name": "harmonic phonons by finite displacements in r²SCAN", "program": "The DFT code for the forces and phonopy 4.13 for the interpolation, with our own scripts for the force constants and sums", "known_error": "In our tests of r²SCAN on insulators without moments, the highest optical frequency at Γ, without any longitudinal shift, was typically 1.3% from the measured one (91 crystals) and the entropy at 298 K 1.2% (62), with nine in ten within about 6 and 4%, but one soft polar mode was 30% too low."}, "notes": ["The force constants are from frozen waves at 8 distinct wavevectors, on a superlattice that is at least 15 Å across.", "The LO–TO splitting is from Born charges and ε∞ found by perturbation theory with r²SCAN.", "The optical frequencies at Γ are without the shift of the longitudinal modes.", "The sums over the modes are given whether or not the crystal survives to each temperature, and leave out anharmonicity and thermal expansion.", "An instability between the calculated wavevectors could be missed, as could a weak one to a uniform strain.", "The Debye temperature is that of a Debye spectrum with the same mean frequency, and can lie far from the usual one, which rests on the sound waves.", "The dispersion's lines are in the reciprocal axes of the conventional cell, and run from Γ up to the wave that doubles the primitive cell. A point with * is interpolated, which is least sure for the lowest branches, and can make a real mode imaginary. At ζ = 0 the longitudinal modes have their shift for that direction. Only the lowest and the highest modes are listed, and … stands for the rest.", "Wavevectors q are in the reciprocal axes of the conventional cell.", "The vibrations are calculated without spin–orbit coupling, which can shift them with such heavy atoms.", "The remaining notes are on the crystal's structure and ground state.", "The gap in r²SCAN is typically 20 to 30% too narrow, by our tests."], "structure": {"cell": {"a": 12.184, "b": 8.385, "c": 7.647}, "sites": [["La", "8d", 0.1767, 0.001, 0.0227], ["Th", "4c", 0.0087, 0.25, 0.5721], ["S", "4c", 0.0022, 0.25, 0.9549], ["S", "4c", 0.1878, 0.25, 0.3324], ["S", "4c", 0.2847, 0.25, 0.8045], ["S", "8d", 0.0974, 0.5403, 0.6625]], "relaxed_in": "r²SCAN", "starting_structure": "a calculated one from the Materials Project"}, "values": {"has_imaginary_modes": false, "highest_frequency_cm-1": 337, "optical_frequencies_at_gamma_cm-1": [60, 60, 61, 62, 64, 66, 66, 67, 74, 77, 79, 79, 85, 87, 87, 88, 94, 97, 98, 101, 104, 107, 108, 114, 119, 120, 128, 130, 130, 131, 138, 139, 141, 145, 147, 153, 155, 156, 164, 165, 166, 170, 171, 173, 175, 175, 179, 180, 181, 184, 184, 185, 186, 192, 197, 201, 202, 203, 210, 214, 215, 221, 222, 226, 228, 229, 230, 232, 234, 235, 235, 243, 253, 255, 258, 259, 263, 264, 269, 270, 271, 274, 275, 283, 286, 288, 292, 297, 309, 311, 318, 323, 329], "highest_longitudinal_frequency_at_gamma_cm-1": 337, "frequencies_at_zone_boundary_cm-1": {"q = (1/2, 0, 0)": [33, 33, 35, 35, 55, 55, 63, 63, 72, 72, 73, 73, 79, 79, 79, 79, 89, 89, 92, 92, 93, 93, 95, 95, 106, 106, 115, 115, 129, 129, 131, 131, 133, 133, 138, 138, 153, 153, 154, 154, 160, 160, 170, 170, 171, 171, 175, 175, 178, 178, 181, 181, 186, 186, 188, 188, 199, 199, 203, 203, 210, 210, 214, 214, 221, 221, 228, 228, 230, 230, 234, 234, 243, 243, 253, 253, 259, 259, 264, 264, 267, 267, 272, 272, 277, 277, 290, 290, 292, 292, 307, 307, 315, 315, 326, 326], "q = (0, 0, 1/2)": [48, 48, 52, 52, 61, 61, 70, 70, 71, 71, 71, 71, 78, 78, 79, 79, 81, 81, 87, 87, 92, 92, 95, 95, 104, 104, 122, 122, 128, 128, 129, 129, 131, 131, 138, 138, 145, 145, 157, 157, 158, 158, 163, 163, 167, 167, 171, 171, 175, 175, 180, 180, 185, 185, 192, 192, 200, 200, 204, 204, 205, 205, 217, 217, 222, 222, 225, 225, 228, 228, 235, 235, 240, 240, 255, 255, 261, 261, 265, 265, 268, 268, 278, 278, 280, 280, 286, 286, 287, 287, 302, 302, 319, 319, 329, 329], "q = (1/2, 1/2, 0)": [49, 49, 49, 49, 58, 58, 58, 58, 79, 79, 79, 79, 83, 83, 83, 83, 94, 94, 94, 94, 104, 104, 104, 104, 108, 108, 108, 108, 121, 121, 121, 121, 133, 133, 133, 133, 146, 146, 146, 146, 161, 161, 161, 161, 168, 168, 168, 168, 181, 181, 181, 181, 192, 192, 192, 192, 204, 204, 204, 204, 211, 211, 211, 211, 218, 218, 218, 218, 236, 236, 236, 236, 244, 244, 244, 244, 257, 257, 257, 257, 275, 275, 275, 275, 283, 283, 283, 283, 304, 304, 304, 304, 320, 320, 320, 320], "q = (0, 1/2, 0)": [50, 50, 50, 50, 60, 60, 62, 62, 72, 72, 73, 73, 82, 82, 88, 88, 91, 91, 94, 94, 106, 106, 106, 106, 111, 111, 113, 113, 114, 114, 120, 120, 135, 135, 135, 135, 146, 146, 147, 147, 154, 154, 165, 165, 167, 167, 169, 169, 180, 180, 181, 181, 186, 186, 200, 200, 201, 201, 206, 206, 210, 210, 216, 216, 218, 218, 218, 218, 236, 236, 236, 236, 245, 245, 246, 246, 253, 253, 254, 254, 278, 278, 280, 280, 282, 282, 283, 283, 296, 296, 310, 310, 321, 321, 321, 321], "q = (1/2, 0, 1/2)": [55, 55, 60, 60, 60, 60, 61, 61, 70, 70, 73, 73, 75, 75, 80, 80, 85, 85, 86, 86, 89, 89, 93, 93, 109, 109, 115, 115, 122, 122, 127, 127, 137, 137, 146, 146, 146, 146, 151, 151, 157, 157, 164, 164, 167, 167, 172, 172, 175, 175, 177, 177, 194, 194, 194, 194, 196, 196, 196, 196, 213, 213, 216, 216, 220, 220, 220, 220, 229, 229, 234, 234, 242, 242, 260, 260, 260, 260, 262, 262, 270, 270, 275, 275, 277, 277, 286, 286, 290, 290, 300, 300, 319, 319, 329, 329], "q = (0, 1/2, 1/2)": [56, 56, 58, 58, 63, 63, 70, 70, 75, 75, 76, 76, 80, 80, 83, 83, 89, 89, 90, 90, 95, 95, 99, 99, 110, 110, 119, 119, 126, 126, 126, 126, 127, 127, 129, 129, 146, 146, 148, 148, 162, 162, 163, 163, 165, 165, 167, 167, 180, 180, 182, 182, 186, 186, 191, 191, 192, 192, 203, 203, 206, 206, 218, 218, 223, 223, 224, 224, 226, 226, 232, 232, 246, 246, 246, 246, 256, 256, 263, 263, 272, 272, 275, 275, 283, 283, 288, 288, 300, 300, 300, 300, 321, 321, 322, 322], "q = (1/2, 1/2, 1/2)": [61, 61, 61, 61, 68, 68, 68, 68, 74, 74, 74, 74, 80, 80, 80, 80, 82, 82, 82, 82, 102, 102, 102, 102, 115, 115, 115, 115, 125, 125, 125, 125, 131, 131, 131, 131, 147, 147, 147, 147, 160, 160, 160, 160, 166, 166, 166, 166, 180, 180, 180, 180, 190, 190, 190, 190, 197, 197, 197, 197, 210, 210, 210, 210, 223, 223, 223, 223, 233, 233, 233, 233, 245, 245, 245, 245, 260, 260, 260, 260, 273, 273, 273, 273, 287, 287, 287, 287, 300, 300, 300, 300, 321, 321, 321, 321]}, "dispersion_cm-1": {"(ζ, 0, 0)": {"ζ = 0": [0, 0, 0, 60, 60, 61, 62, 64, 66, 66, 67, 74, 77, 79, 79, 85, 87, "…", 309, 311, 318, 323, 329], "ζ = 1/4*": [17, 18, 28, 50, 50, 62, 64, 65, 69, 69, 73, 74, 76, 79, 83, "…", 308, 313, 318, 324, 328], "ζ = 1/2": [33, 33, 35, 35, 55, 55, 63, 63, 72, 72, 73, 73, 79, 79, 79, 79, 89, 89, 92, 92, 93, 93, 95, 95, 106, 106, 115, 115, 129, 129, "…", 290, 290, 291, 291, 307, 307, 315, 315, 326, 326]}, "(0, ζ, 0)": {"ζ = 0": [0, 0, 0, 60, 60, 61, 62, 64, 66, 66, 67, 77, 77, 79, 79, 85, 87, "…", 311, 317, 318, 323, 329], "ζ = 1/4*": [26, 27, 49, 60, 61, 61, 63, 64, 68, 69, 71, 72, 77, 77, 80, "…", 310, 316, 318, 322, 327], "ζ = 1/2": [50, 50, 50, 50, 60, 60, 62, 62, 72, 72, 73, 73, 82, 82, 88, 88, 91, 91, 94, 94, 106, 106, 106, 106, 111, 111, 113, 113, 114, 114, "…", 283, 283, 296, 296, 310, 310, 321, 321, 321, 321]}, "(0, 0, ζ)": {"ζ = 0": [0, 0, 0, 60, 60, 61, 62, 64, 66, 66, 68, 74, 77, 79, 79, 85, 87, "…", 309, 318, 319, 323, 337], "ζ = 1/4*": [26, 29, 48, 57, 62, 62, 63, 63, 64, 68, 68, 73, 78, 79, 80, 81, "…", 311, 312, 322, 325, 334], "ζ = 1/2": [48, 48, 52, 52, 61, 61, 70, 70, 71, 71, 71, 71, 78, 78, 79, 79, 81, 81, 87, 87, 92, 92, 95, 95, 104, 104, 122, 122, 128, 128, "…", 286, 286, 287, 287, 302, 302, 319, 319, 329, 329]}}, "density_of_states": {"bin_width_cm-1": 20, "percent_of_modes": [0, 1, 4, 10, 9, 6, 8, 6, 9, 8, 8, 7, 6, 6, 6, 4, 2]}, "mean_frequency_cm-1": 176, "mean_frequency_by_element_cm-1": {"La": 106, "Th": 103, "S": 219}, "debye_temperature_of_the_mean_frequency_K": 338, "widest_gap_cm-1": 0, "zero_point_energy_meV_per_atom": 32.7, "vibrational_free_energy_meV_per_atom": {"50 K": 32, "100 K": 28, "200 K": 10, "298 K": -19, "600 K": -152, "1000 K": -386}, "vibrational_entropy_J_per_K_mol_atoms": {"50 K": 3.5, "100 K": 11.1, "200 K": 24.0, "298 K": 33.0, "600 K": 49.8, "1000 K": 62.4}, "isochoric_heat_capacity_J_per_K_mol_atoms": {"50 K": 6.9, "100 K": 15.1, "200 K": 21.5, "298 K": 23.3, "600 K": 24.5, "1000 K": 24.8}, "isochoric_specific_heat_at_298_K_J_per_g_K": 0.278, "mean_on_site_force_constant_N_per_m": {"La": 105, "Th": 192, "S": 97}, "rms_displacement_along_one_axis_at_298_K_Å": {"La": 0.086, "Th": 0.076, "S": 0.091}, "rms_displacement_along_one_axis_at_0_K_Å": {"La": 0.036, "Th": 0.03, "S": 0.052}, "rms_displacement_by_axis_at_298_K_Å": {"La": {"a": 0.088, "b": 0.084, "c": 0.086}, "Th": {"a": 0.081, "b": 0.07, "c": 0.077}, "S": {"a": 0.094, "b": 0.09, "c": 0.09}}}, "ground_state": {"method": "r²SCAN", "program": "dft", "energy_above_hull_meV_per_atom": 0, "magnetic_order": "none"}, "notes_on_the_results": {"notes": ["The zone's boundary is listed only where a wave doubles the cell. The softest mode there has 46% of its kinetic energy on La, 33% on Th and 21% on S, and moves the atoms mostly along c.", "The spectrum has no gap wider than 6 cm⁻¹."]}, "run_times": {"this_property": ["r²SCAN single point (32 atoms, 32 k-points): 83 s on 4 vCPUs (Intel Xeon).", "r²SCAN single point, 120 runs: from 20 s (32 atoms, 32 k-points) to 3.0 min (64 atoms, 16 k-points) on 16 vCPUs, summing to 2.5 h.", "r²SCAN DFPT permittivity and Born charges with their ground state (32 atoms, 24 k-points, further k-points of its own for the field's response): 3.1 min on 16 vCPUs (Intel Xeon).", "phonopy, phonon spectrum and thermal properties from given force constants (32 atoms): 5 s on 4 vCPUs (AMD EPYC).", "phonopy, phonon density of states from given force constants (32 atoms): 2 s on 4 vCPUs (AMD EPYC).", "phonopy, phonon dispersion from given force constants (32 atoms): 2 s on 4 vCPUs (AMD EPYC).", "Together these used 42 vCPU-hours."]}}